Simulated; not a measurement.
{"formula": "CaPdO3", "space_group": "P6_322", "property": "spin–orbit splittings at the band edges", "method": {"name": "r²SCAN with spin–orbit coupling", "program": "dft", "known_error": "In our tests on 11 semiconductors with no atom heavier than tellurium, r²SCAN's split-off energies were typically 5% under the measured ones (in Carrier and Wei, arXiv:cond-mat/0403409), while its gaps are usually too narrow, and its spin splittings have had only one test against measurement (Sakano et al., arXiv:1205.3005)."}, "notes": ["The bands, and so the gap, were made self-consistent with spin–orbit coupling, with no atom moved.", "Coordinates of k are in the reciprocal axes of the conventional cell.", "The remaining notes are on the crystal's structure and ground state.", "In our tests on compounds of Rh, Ir, Pd, Pt or Au with oxygen or a halogen, the gap in r²SCAN was typically 30 to 50% narrower than HSE06's, which may itself be too wide."], "caution": "Some of these results are doubtful; see the notes after them.", "structure": {"cell": {"a": 5.423, "c": 5.312}, "sites": [["Ca", "2c", "1/3", "2/3", 0.25], ["Pd", "2b", 0, 0, 0.25], ["O", "6g", 0.7214, 0, 0]], "relaxed_in": "r²SCAN", "starting_structure": "a calculated one from the Alexandria database"}, "values": {"r²SCAN_gap_without_the_coupling_eV": 1.99, "r²SCAN_gap_with_the_coupling_eV": 1.96, "valence_top_at": "near k = (0, 0, 0.08)", "conduction_bottom_at": "near k = (0.33, 0.33, 0.25)", "valence_spin_splitting_meV": 89, "valence_spin_splitting_coefficient_α_eV_Å": 0.46, "conduction_spin_splitting_meV": 7}, "ground_state": {"method": "r²SCAN", "program": "dft", "energy_above_hull_meV_per_atom": 52, "magnetic_order": "none"}, "notes_on_the_results": {"notes": ["r²SCAN's gap with the coupling, 1.96 eV, is well under HSE06's with spin–orbit coupling, 3.40, which can make the spin splittings many times too large.", "Without the coupling, neither edge is a threefold level that lies clear of the other bands, so no split-off energy is given.", "Spins at the valence edge: the band's two branches lie 89 meV apart. The edge lies 0.099 Å⁻¹ from Γ, where time reversal makes them meet, and 21 meV higher than the band there. Near Γ they part by 2αk, with a linear coefficient α of 0.46 eV Å along [0 0 1] and next to nothing across it. The spins keep mostly to one axis, along [0 0 1]. Their component along it makes up 100% of their squared length, with each direction of k weighted by its splitting squared. Rashba's pattern makes up 0% of the spins' squared length, with the same weights.", "Spins at the conduction edge: the band's two branches lie 6.7 meV apart. The edge is a valley away from the k-points at which time reversal makes them meet, so it has no linear coefficient.", "The remaining notes are on the crystal's structure and ground state.", "The crystal lies 52 meV per atom above another structure of this formula, one built by analogy with a form of CaRhO₃, in space group P2_1/m."]}, "run_times": {"this_property": ["r²SCAN+SOC single point with band energies (10 atoms, 5×5×5 k-mesh, with a search for the band edges over many further k-points): 15 s on 16 vCPUs (AMD EPYC)."]}}